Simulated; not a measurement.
{"formula": "CsH", "space_group": "Fm-3m", "property": "infrared spectrum", "method": {"name": "r²SCAN+rVV10, from the harmonic vibrations at Γ and the Born charges, with the response to a field in r²SCAN", "program": "dft", "known_error": "In our tests of r²SCAN on 200 measured infrared and Raman lines of 41 crystals, half of the frequencies were within 1.6% and nine in ten within 7%, soft ones worst, but no intensity was compared with a measurement."}, "notes": ["By symmetry, the optical modes are T1u, seen in infrared spectra alone.", "The lines are at their harmonic, transverse frequencies. Stability away from Γ wasn't calculated. Intensities are areas, averaged over directions and for a mole of the formula as it's written. A relative one has the largest as 100. Only the main shares of the kinetic energy are given.", "The remaining notes are on the crystal's structure and ground state.", "A real form can lie above another if it is made at high pressure or temperature. DFT can also misrank two forms, as r²SCAN puts rutile above anatase, and hcp Co above bcc.", "The gap in r²SCAN+rVV10 is typically 20 to 30% too narrow, by our tests."], "structure": {"cell": {"a": 6.288}, "sites": [["Cs", "4a", 0, 0, 0], ["H", "4b", 0.5, 0.5, 0.5]], "relaxed_in": "r²SCAN+rVV10", "starting_structure": "a measured one from the Crystallography Open Database"}, "values": {"infrared_active_lines": 1, "strongest_line_cm-1": 438, "its_intensity_km_per_mol": 3641, "total_intensity_km_per_mol": 3641, "highest_polar_longitudinal_frequency_cm-1": 726, "lines": [{"frequency_cm-1": 438, "symmetry": "T1u", "relative_intensity": 100, "raman_active": false, "kinetic_energy": "H 99%"}]}, "ground_state": {"method": "r²SCAN+rVV10", "program": "dft", "energy_above_hull_meV_per_atom": 6, "magnetic_order": "none"}, "notes_on_the_results": {"notes": ["The Born charges, as means over directions and each element's atoms, are 1.12 for Cs and −1.12 for H. A flat surface's strongest phonon polariton, at which the permittivity is −1, lies at 665 cm⁻¹.", "The remaining notes are on the crystal's structure and ground state.", "The crystal lies 6 meV per atom above another structure of this formula, one from the Materials Project in space group Pm-3m."]}, "run_times": {"this_property": ["r²SCAN+rVV10 finite-difference Γ-point phonons with their ground state (2 atoms, 6×6×6 k-mesh): 11 s on 4 vCPUs (Intel Xeon).", "r²SCAN DFPT permittivity and Born charges with their ground state (2 atoms, 6×6×6 k-mesh, further k-points of its own for the field's response): 11 s on 4 vCPUs (AMD EPYC).", "Together these used 88 vCPU-seconds."]}}